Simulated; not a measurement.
{"material": "amorphous SiO₂/largely crystalline HfO₂ with an oxide layer of 50% Hg and 50% Ta", "family": "dipole layers between amorphous silica and largely crystalline hafnia", "design": {"dopant": "Hg", "codopant": "Ta", "share": 50}, "added_cations_1e14_per_cm2": {"Hg": 3.63, "Ta": 3.63}, "method": "Learned potentials made this structure. NEP89 quenched the two films, and PET-MAD relaxed them, and then, with every mass set to 25 u, melted the middle of the stack at 5000 K, held it at 3200 K for 4.5 ps, cooled it to 1400 K in 9 ps and then to 100 K, and relaxed it. r²SCAN at 500 eV (PAW, Γ point, dipole correction) then relaxed it for up to 12 steps, towards 0.12 eV/Å. Atoms tagged 0 stayed where the potentials put them, and those tagged 2 moved as one body. The undoped stacks' and crystalline oxides' values were calculated beforehand in the DFT code, with the same PAW files. A threshold shift is the vacuum step of a blank, which is the same stack with a layer of HfO₂, less this stack's.", "check_against_measurements": "This method missed its check: for six elements, differences between mean shifts were 0.32 V off, where 0.25 was allowed and predicting no change gives 0.44. That supports a large change's direction, and not its size. The other quantities are unchecked. No measured shift was compared for Hg.", "limits": "There is no silicon channel, gate metal or fixed charge, and the layer was put at the interface by hand. The potentials have no explicit long-range electrostatics. PET-MAD's energies favour large dipoles more than r²SCAN's do, so it probably exaggerates differences between layers. The slab's free faces can set its gap. The melt's height is fixed by an assumed volume for each oxide, which the added thickness mostly repeats.", "note": "This is one small glass. Its step scatters from glass to glass by 0.6 to 1.2 V, depending on the layer, so only the mean of many is a prediction. A state's shares are as the DFT code divides it among the atoms, and another division would give other shares.", "zero_of_the_shifts": "The blank only adds HfO₂ to HfO₂, which should shift nothing, yet its vacuum step lies 0.26 ± 0.05 V from that of the stack with no layer, for an unknown cause. So the zero of these shifts is unsure by about that much, and those from the blank were mostly more negative than the measured ones.", "r2SCAN": {"vacuum_step_hafnia_less_silica_eV": -1.387, "slab_gap_eV": 3.051, "highest_filled_state_shares": {"Si": 0.03, "O": 0.89, "Hf": 0.0, "Ta": 0.0, "Hg": 0.08}, "lowest_empty_state_shares": {"Si": 0.01, "O": 0.5, "Hf": 0.03, "Ta": 0.05, "Hg": 0.41}, "threshold_shift_V": 0.766, "largest_force_left_eV_per_angstrom": 0.056, "dopants": {"Hg": {"effective_coordination_number": 2.03, "oxygen_bond_angstrom": 2.001, "share_of_its_oxygens_on_Si": 0.57, "share_of_its_oxygens_on_Hf": 0.14}, "Ta": {"effective_coordination_number": 5.33, "oxygen_bond_angstrom": 1.959, "share_of_its_oxygens_on_Si": 0.16, "share_of_its_oxygens_on_Hf": 0.68}}, "Si_O_Si_bridges": 42, "oxygens_on_one_Si": 12, "O_O_bonds": 0}, "structure_from_the_learned_potentials": {"cell_angstrom": [10.5, 10.5, 30.0], "elements": "Si O O Si Si O O O O Si O O O Si O Si O Si O O O O Si O Si Si Si Si O O Si O O O Si Si Si Si O O O O Si O O O Si O O O O O O O O Si O O O O O O O O O Si O Si O Si O Si O O O Hf O O Hf O Hf Hf Hf O O Hf Hf O Hf O O O Hf O Hf O O O O O Hf Hf O O Hf O Hf O O O O O O Hf Hf O O Hf O O O O O Hf O Hf O O O Hf O Hf O O O Hf Hf O O Hf O O O O Ta O Ta O Ta O O O O O O Ta Hg O Hg Hg O O Hg O O O", "tags": "0111101011101010110111000111001100110100100001010011111111011110001000012122112121212112222112111121222122111121111221221211222222122112121121211111111111111111111111", "positions_angstrom": [[6.169, 8.598, 8.746], [0.085, 1.296, 12.404], [9.843, 3.165, 10.006], [9.171, 0.652, 11.897], [6.916, 2.299, 13.536], [3.147, 6.063, 6.987], [1.917, 7.241, 11.612], [7.966, 6.501, 6.244], [5.565, 8.124, 10.18], [8.368, 8.151, 12.408], [5.628, 1.383, 13.679], [3.481, 0.656, 8.407], [6.568, 3.77, 12.912], [1.668, 5.991, 7.677], [6.784, 8.341, 12.698], [1.436, 3.488, 6.378], [10.19, 2.02, 14.878], [3.198, 2.802, 13.897], [7.749, 8.847, 8.937], [1.631, 3.203, 13.674], [4.984, 1.272, 10.432], [4.271, 6.46, 15.973], [9.06, 3.06, 6.724], [9.16, 4.525, 7.368], [2.323, 1.757, 8.594], [9.517, 4.323, 11.098], [6.41, 4.612, 11.545], [0.898, 6.919, 10.431], [2.502, 4.258, 5.365], [5.231, 5.897, 5.587], [8.919, 7.93, 9.598], [7.927, 4.674, 10.944], [0.892, 1.212, 9.116], [1.892, 6.64, 9.157], [5.572, 7.677, 11.756], [0.173, 2.581, 13.416], [6.396, 6.218, 6.731], [5.026, 7.888, 16.182], [6.425, 4.864, 7.668], [9.197, 1.808, 7.757], [7.389, 2.664, 15.035], [5.918, 7.503, 7.586], [6.14, 3.351, 7.091], [2.119, 2.193, 7.042], [5.834, 2.175, 8.161], [2.98, 2.797, 9.716], [3.899, 4.96, 6.014], [4.278, 8.308, 12.498], [10.445, 3.09, 5.783], [4.702, 3.563, 6.342], [4.218, 9.19, 15.695], [3.695, 2.687, 12.338], [10.473, 5.6, 10.795], [9.814, 3.786, 12.653], [5.787, 6.074, 11.861], [4.207, 2.687, 10.813], [5.304, 3.873, 10.606], [9.086, 0.708, 10.263], [7.493, 2.953, 6.208], [5.361, 4.189, 16.974], [8.263, 7.422, 10.97], [10.461, 8.248, 10.061], [3.281, 1.401, 14.722], [9.209, 6.753, 8.575], [0.376, 6.528, 6.756], [5.028, 0.92, 8.825], [9.07, 9.61, 12.362], [9.854, 1.72, 9.239], [5.696, 10.062, 8.325], [9.309, 6.097, 7.126], [1.32, 4.409, 7.738], [4.04, 4.821, 16.166], [7.331, 10.116, 22.818], [7.99, 5.235, 16.542], [2.077, 2.38, 24.583], [5.581, 3.751, 23.108], [3.668, 8.824, 19.366], [0.222, 0.832, 18.865], [3.833, 6.335, 24.211], [4.014, 6.002, 18.928], [2.081, 3.75, 23.11], [3.49, 0.482, 16.479], [9.08, 9.002, 23.11], [5.432, 0.948, 20.623], [5.584, 5.19, 24.634], [7.318, 2.08, 20.523], [0.381, 7.272, 20.505], [7.329, 7.59, 22.626], [0.333, 6.337, 24.211], [0.328, 7.589, 22.626], [9.081, 7.631, 24.584], [5.762, 8.708, 20.789], [9.097, 10.076, 19.439], [5.582, 10.44, 24.633], [2.251, 4.846, 18.933], [2.11, 6.203, 20.621], [9.068, 8.751, 21.016], [9.007, 3.4, 20.956], [2.078, 7.63, 24.586], [7.3, 0.447, 19.049], [2.08, 9.001, 23.112], [7.332, 6.336, 24.21], [3.826, 7.589, 22.627], [6.973, 3.204, 18.844], [0.331, 1.087, 24.208], [0.331, 10.114, 22.82], [0.213, 2.359, 20.481], [7.048, 6.028, 18.733], [9.083, 0.958, 20.837], [1.734, 1.543, 16.817], [0.327, 2.338, 22.624], [2.664, 4.641, 16.98], [9.295, 7.504, 16.866], [6.74, 2.528, 16.887], [7.489, 7.208, 20.544], [9.081, 10.44, 24.634], [3.824, 2.338, 22.624], [5.536, 4.656, 19.297], [0.332, 4.866, 22.821], [2.082, 10.439, 24.634], [2.021, 3.464, 20.938], [5.578, 2.381, 24.579], [0.461, 3.749, 18.92], [3.963, 7.221, 20.542], [2.084, 5.188, 24.635], [3.831, 1.087, 24.209], [9.078, 2.381, 24.58], [3.831, 4.865, 22.82], [5.578, 7.631, 24.582], [9.081, 3.752, 23.108], [8.006, 1.541, 12.58], [7.332, 1.088, 24.207], [3.83, 10.114, 22.82], [10.118, 9.908, 16.596], [9.223, 6.224, 20.432], [5.58, 9.002, 23.109], [3.729, 2.108, 20.524], [7.326, 2.341, 22.623], [5.598, 3.454, 20.995], [5.458, 9.991, 19.196], [9.082, 5.19, 24.634], [5.646, 8.263, 17.697], [7.332, 4.867, 22.818], [1.031, 6.615, 18.28], [0.663, 8.096, 17.074], [6.58, 7.545, 15.64], [10.407, 1.236, 16.637], [3.916, 4.026, 14.723], [7.49, 7.231, 17.33], [5.402, 1.076, 16.967], [9.254, 7.21, 13.37], [2.09, 9.456, 17.418], [3.822, 3.465, 19.102], [1.891, 8.822, 20.994], [2.004, 0.935, 20.656], [2.038, 9.971, 19.403], [9.454, 4.532, 17.825], [5.696, 6.123, 20.824], [4.882, 10.154, 13.076], [8.591, 5.856, 14.678], [3.622, 0.633, 18.75], [0.298, 8.833, 19.087], [1.632, 7.375, 13.528], [8.798, 2.037, 17.276], [1.31, 7.526, 15.479], [7.872, 8.411, 18.843]]}, "structure_after_r2SCAN": {"cell_angstrom": [10.5, 10.5, 30.0], "elements": "Si O O Si Si O O O O Si O O O Si O Si O Si O O O O Si O Si Si Si Si O O Si O O O Si Si Si Si O O O O Si O O O Si O O O O O O O O Si O O O O O O O O O Si O Si O Si O Si O O O Hf O O Hf O Hf Hf Hf O O Hf Hf O Hf O O O Hf O Hf O O O O O Hf Hf O O Hf O Hf O O O O O O Hf Hf O O Hf O O O O O Hf O Hf O O O Hf O Hf O O O Hf Hf O O Hf O O O O Ta O Ta O Ta O O O O O O Ta Hg O Hg Hg O O Hg O O O", "tags": "0111101011101010110111000111001100110100100001010011111111011110001000012122112121212112222112111121222122111121111221221211222222122112121121211111111111111111111111", "positions_angstrom": [[6.169, 8.598, 8.746], [-0.03, 1.376, 12.412], [9.838, 3.187, 9.951], [9.089, 0.682, 11.893], [6.737, 2.299, 13.442], [3.147, 6.063, 6.987], [1.893, 7.204, 11.607], [7.966, 6.501, 6.244], [5.537, 8.144, 10.168], [8.333, 8.188, 12.363], [5.422, 1.413, 13.51], [3.481, 0.656, 8.407], [6.506, 3.746, 12.744], [1.668, 5.991, 7.677], [6.755, 8.378, 12.646], [1.436, 3.488, 6.378], [9.892, 2.297, 14.788], [2.99, 2.988, 13.747], [7.749, 8.847, 8.937], [1.429, 3.37, 13.518], [4.941, 1.333, 10.42], [3.9, 6.639, 15.793], [9.06, 3.06, 6.724], [9.16, 4.525, 7.368], [2.323, 1.757, 8.594], [9.433, 4.376, 10.974], [6.364, 4.637, 11.414], [0.882, 6.929, 10.406], [2.502, 4.258, 5.365], [5.231, 5.897, 5.587], [8.923, 7.937, 9.585], [7.85, 4.709, 10.749], [0.892, 1.212, 9.116], [1.892, 6.64, 9.157], [5.544, 7.681, 11.737], [-0.026, 2.73, 13.331], [6.396, 6.218, 6.731], [4.613, 8.09, 15.981], [6.425, 4.864, 7.668], [9.197, 1.808, 7.757], [7.046, 2.713, 14.973], [5.918, 7.503, 7.586], [6.14, 3.351, 7.091], [2.119, 2.193, 7.042], [5.834, 2.175, 8.161], [2.944, 2.85, 9.648], [3.899, 4.96, 6.014], [4.238, 8.258, 12.496], [10.445, 3.09, 5.783], [4.702, 3.563, 6.342], [3.778, 9.368, 15.483], [3.571, 2.848, 12.232], [10.428, 5.629, 10.729], [9.601, 3.873, 12.539], [5.787, 6.088, 11.824], [4.158, 2.764, 10.742], [5.235, 3.948, 10.472], [9.039, 0.743, 10.259], [7.493, 2.953, 6.208], [4.971, 4.344, 16.836], [8.261, 7.423, 10.948], [10.462, 8.273, 10.044], [3.064, 1.615, 14.606], [9.209, 6.753, 8.575], [0.376, 6.528, 6.756], [5.028, 0.92, 8.825], [9.057, 9.63, 12.33], [9.854, 1.72, 9.239], [5.696, 10.062, 8.325], [9.309, 6.097, 7.126], [1.32, 4.409, 7.738], [3.691, 5.007, 15.996], [6.886, 10.306, 22.634], [7.558, 5.476, 16.418], [1.632, 2.571, 24.4], [5.136, 3.942, 22.924], [3.254, 9.057, 19.209], [-0.15, 1.041, 18.705], [3.388, 6.526, 24.027], [3.58, 6.23, 18.736], [1.636, 3.941, 22.927], [3.098, 0.66, 16.332], [8.635, 9.192, 22.927], [5.004, 1.157, 20.441], [5.138, 5.38, 24.451], [6.897, 2.293, 20.353], [-0.064, 7.471, 20.316], [6.884, 7.78, 22.443], [-0.112, 6.527, 24.027], [-0.117, 7.779, 22.443], [8.636, 7.822, 24.4], [5.338, 8.919, 20.603], [8.67, 10.296, 19.257], [5.137, 10.631, 24.45], [1.827, 5.063, 18.712], [1.664, 6.398, 20.422], [8.621, 8.97, 20.826], [8.585, 3.61, 20.775], [1.633, 7.821, 24.402], [6.886, 0.713, 18.874], [1.635, 9.191, 22.928], [6.887, 6.527, 24.026], [3.38, 7.779, 22.444], [6.577, 3.454, 18.698], [-0.114, 1.278, 24.025], [-0.114, 10.305, 22.637], [-0.202, 2.57, 20.306], [6.573, 6.29, 18.553], [8.671, 1.171, 20.65], [1.39, 1.763, 16.668], [-0.118, 2.529, 22.441], [2.285, 4.844, 16.767], [8.866, 7.782, 16.696], [6.358, 2.648, 16.799], [7.02, 7.449, 20.351], [8.636, 10.63, 24.45], [3.379, 2.529, 22.441], [5.102, 4.875, 19.123], [-0.113, 5.056, 22.638], [1.636, 10.63, 24.451], [1.591, 3.655, 20.764], [5.133, 2.572, 24.396], [0.048, 3.948, 18.734], [3.512, 7.43, 20.355], [1.638, 5.379, 24.452], [3.386, 1.278, 24.025], [8.633, 2.572, 24.396], [3.386, 5.056, 22.637], [5.133, 7.822, 24.399], [8.636, 3.943, 22.925], [7.882, 1.488, 12.6], [6.886, 1.279, 24.023], [3.385, 10.305, 22.637], [9.738, 10.169, 16.41], [8.766, 6.458, 20.208], [5.135, 9.193, 22.926], [3.301, 2.319, 20.342], [6.881, 2.531, 22.44], [5.152, 3.656, 20.813], [5.037, 10.233, 19.0], [8.637, 5.381, 24.45], [5.202, 8.49, 17.496], [6.887, 5.058, 22.635], [0.598, 6.829, 18.099], [0.244, 8.326, 16.916], [6.169, 7.769, 15.448], [10.054, 1.479, 16.536], [3.668, 4.242, 14.545], [7.057, 7.47, 17.145], [5.022, 1.175, 16.91], [9.202, 7.233, 13.329], [1.681, 9.67, 17.262], [3.389, 3.686, 18.926], [1.46, 9.003, 20.813], [1.58, 1.126, 20.526], [1.614, 10.186, 19.254], [8.984, 4.747, 17.724], [5.244, 6.33, 20.658], [4.757, 10.144, 12.983], [8.342, 6.006, 14.623], [3.181, 0.858, 18.602], [-0.134, 9.05, 18.91], [1.461, 7.46, 13.477], [8.431, 2.259, 17.19], [0.933, 7.734, 15.355], [7.402, 8.683, 18.655]]}, "run_times": ["melt and quench of 2 cells with the learned potential PET-MAD, 64 runs (166 atoms): 2,967 to 5,848 s each on 4 vCPUs (AMD EPYC, Intel Xeon).", "r²SCAN relaxation, 120 runs (166 atoms): 178 to 1,209 s each on 16 vCPUs (AMD EPYC, Intel Xeon).", "HSE06 single point, 3 runs (166 atoms): 631 to 930 s each on 16 vCPUs (AMD EPYC, Intel Xeon)."]}